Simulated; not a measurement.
{"formula": "Cs2Li3I5", "space_group": "C2/m", "property": "surface energy and band edges", "of": {"face": "(0 1 0)", "termination": "Cs2Li3I5, with Cs2Li3I5 at 2.33 Å beneath it as cut"}, "method": {"name": "r²SCAN+rVV10 on a slab, with HSE06 for the band edges that are marked so", "program": "dft", "known_error": "In our tests on ten faces, ionisation energies were on average 0.4 eV off in HSE06 and 0.8 in r²SCAN, and up to 1.1 and 1.7 too low (MgO), and seven faces' affinities 0.3 and 0.4 eV off on average, and up to 0.9 and 1.2; the surface energy is untested."}, "notes": ["The cut breaks 7.4 Cs–I (3.78 to 3.93 Å) and 4.9 Li–I (2.74 to 3.11 Å) bonds per nm², for the two new faces together.", "The slab is bare and stoichiometric. A learned potential (PET-OMat) chose its cut and starting positions, from which r²SCAN+rVV10 relaxed it, with its middle held. A reconstruction may have been missed.", "The remaining notes are on the crystal's structure and ground state.", "The gap of a halide in r²SCAN+rVV10 is typically 25 to 35% too narrow, by our tests.", "With spin–orbit coupling a gap in r²SCAN+rVV10 is usually too narrow, so it needn't be nearer the real one than the gap without."], "values": {"surface_energy_J_per_m2": 0.21, "ionisation_energy_eV": 5.8, "electron_affinity_eV": 1.25, "ionisation_energy_hse06_eV": 6.15, "electron_affinity_hse06_eV": 1.19, "gap_at_face_eV": 4.55, "tensile_surface_stress_averaged_over_directions_N_per_m": 0.1, "outer_atoms_move_out_from_slab_middle_A": {"Li": {"least": -0.76, "greatest": -0.35}, "I": {"least": -0.32, "greatest": 0.49}, "Cs": 0.04}}, "structure": {"cell": {"a": 16.652, "b": 4.653, "c": 10.834, "beta": 115.58}, "sites": [["Cs", "4i", 0.1841, 0, 0.7256], ["Li", "2a", 0, 0, 0], ["Li", "4i", 0.4489, 0, 0.7071], ["I", "2d", 0, 0.5, 0.5], ["I", "4i", 0.1418, 0, 0.3079], ["I", "4i", 0.3972, 0, 0.0588]], "relaxed_in": "r²SCAN+rVV10", "starting_structure": "a calculated one from the Materials Project", "slab": {"atoms": 80, "thickness_A": 18.6, "surface_cell": {"a": 10.83, "b": 15.45, "gamma": 76.4}}}, "ground_state": {"method": "r²SCAN+rVV10", "program": "dft", "energy_above_hull_meV_per_atom": 0, "magnetic_order": "none"}, "notes_on_the_results": {"notes": ["The values leave out spin–orbit coupling, which takes the crystal's gap from 4.55 to 4.29 eV, and can move both band edges."]}, "run_times": {"this_property": ["The learned potential PET-OMat, first guess at the structure, which DFT may not use (10 atoms): 8 s on 4 vCPUs (AMD EPYC).", "The learned potential PET-OMat, screening and relaxations of candidate slabs, 3 runs (at most 128 atoms): from 38 s (1 face) to 6.4 min (15 faces) on 16 vCPUs, summing to 8.0 min.", "r²SCAN+rVV10 relaxation in a fixed cell, 8 runs (4 k-points, cell with vacuum): from 15 s (30 atoms, 5 steps) to 2.9 min (80 atoms, 5 steps) on 16 vCPUs, summing to 8.7 min.", "r²SCAN+rVV10 single point, 13 runs: from 7 s (30 atoms, 4 k-points, cell with vacuum) to 91 s (80 atoms, 4 k-points, cell with vacuum) on 16 vCPUs, summing to 7.5 min.", "r²SCAN+rVV10 single point, 2 runs (10 atoms): 15 s (28 k-points) and 28 s (44 k-points) on 4 vCPUs (Intel Xeon).", "r²SCAN+rVV10 single point with band energies, 4 runs (cell with vacuum): from 61 s (60 atoms, 9 k-points, bands at 17 k-points) to 4.2 min (80 atoms, 4 k-points, bands at 14 k-points) on 16 vCPUs, summing to 9.1 min.", "r²SCAN+rVV10 single point with band energies, 2 runs (10 atoms, bands at 1 k-point): 7 s (16 k-points) and 10 s (24 k-points) on 4 vCPUs (Intel Xeon).", "HSE06 single point (10 atoms, 16 k-points): 10 s on 16 vCPUs (AMD EPYC).", "HSE06 single point, 4 runs (cell with vacuum): from 2.6 min to 3.4 min (both of those: 40 atoms, 4 k-points) on 16 vCPUs (Intel Xeon), summing to 12 min.", "Together these used 12 vCPU-hours.", "These runs were for 4 cuts of its faces together."]}}